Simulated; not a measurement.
{"formula": "PdIrO4", "space_group": "I4_1md", "property": "band gap", "method": {"name": "HSE06, without phonons or spin–orbit coupling", "program": "dft", "known_error": "We have no test on such magnets, and in our tests on 44 magnetic insulators of 3d metals HSE06 missed the measured gap by 0.7 eV on average."}, "notes": ["In our tests on eight semiconductors of Ru or Ir, HSE06's gaps were 0.3 eV wider than measured on average, and r²SCAN's were the nearer in six.", "HSE06's band edges were sought on its k-mesh, at points where the ground state's bands lie at or near their edges, and where its own levels pointed to a narrower gap. So a place that symmetry doesn't fix is usually taken from those bands, and is only rough.", "HSE06 with spin–orbit coupling isn't set up here for magnets.", "Spin–orbit coupling, which is left out, may change this gap.", "An atomic sphere holds only a third to three quarters of a 4d or 5d ion's spin.", "Coordinates of k are in the reciprocal axes of the conventional cell.", "The remaining notes are on the crystal's structure and ground state.", "Without a U, r²SCAN can turn an insulating oxide or halide with moments into a metal.", "r²SCAN can give a metal moments that are too large, or that the real one lacks, and can choose the wrong order."], "caution": "Some of these results are doubtful; see the notes after them.", "values": {"band_gap_eV": 0.14, "gap_type": "indirect", "valence_top_at": "near k = (0.6, 0, 0.03)", "conduction_bottom_at": "Γ", "least_direct_gap_eV": 0.44, "least_direct_gap_at": "near k = (0.54, 0, 0)", "band_gap_with_spin_orbit_eV": null, "sizes_of_the_largest_moments_within_atomic_spheres_μB": {"Ir": 0.4, "O": 0.11}}, "structure": {"cell": {"a": 6.399, "c": 6.299}, "sites": [["Pd", "4a", 0, 0, 0], ["Ir", "4a", 0, 0, 0.4983], ["O", "8b", 0, 0.1898, 0.2525], ["O", "8b", 0, 0.1982, 0.7433]], "relaxed_in": "r²SCAN", "starting_structure": "a calculated one from the Alexandria database"}, "ground_state": {"method": "r²SCAN", "program": "dft", "energy_above_hull_meV_per_atom": 16, "band_gap_eV": 0.0, "band_gap_with_spin_orbit_eV": 0.0, "magnetic_order": "antiferromagnetic"}, "notes_on_the_results": {"notes": ["HSE06 can hold up moments and open a false gap in a compound of a 4d or 5d metal that is really a metal, as many ruthenates and molybdates are.", "The remaining notes are on the crystal's structure and ground state.", "The crystal lies 16 meV per atom above another structure of this formula, one from our own calculations in space group P2/m."]}, "run_times": {"this_property": ["HSE06 single point with band energies, 4 runs (12 atoms, 5×5×5 k-mesh, spin-polarised): from 72 s (bands at 14 k-points) to 81 s (bands at 17 k-points) on 16 vCPUs (AMD EPYC), summing to 5.1 min.", "PBEsol+U single point, 6 runs (12 atoms, 3×3×3 k-mesh, spin-polarised): 5 to 8 s each on 4 vCPUs (AMD EPYC), summing to 39 s.", "PBEsol+U search for the lowest filling of the orbitals (12 atoms, 3×3×3 k-mesh, spin-polarised, light settings): 19 s on 4 vCPUs (AMD EPYC).", "Together these used 85 vCPU-minutes."]}}